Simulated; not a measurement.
{"formula": "ZrS2", "space_group": "P-3m1", "property": "lattice thermal conductivity", "of": {"temperature_K": 300}, "method": {"name": "the phonons' Boltzmann equation with three-phonon, four-phonon and isotope scattering, and wave-like tunnelling between branches, on forces from r²SCAN+rVV10", "program": "The DFT code, phono3py 4.13 and FourPhonon 1.3, with our own scripts for the force constants", "known_error": "In our test of r²SCAN+rVV10 near 300 K on 14 crystals of layers or chains, and none of molecules, it was typically a factor of 1.4 from the measured value, and mostly too high."}, "notes": ["The conductivity is a mean over directions, for the perfect lattice as it is at 0 K, whether or not that survives to this temperature.", "The force constants were fitted to the forces in 96 randomly displaced supercells, with Born charges found by perturbation theory with r²SCAN.", "Across weak bonds the value is the least sure: in three layered crystals, other random supercells moved it by 11 to 24%, and the ratio of the best direction to the worst by up to 37%.", "The strongest bonds set the cubic forces' share, which says little of a loosely held atom.", "The carriers' medians are weighted by the heat that each mode carries, and that of the free path needn't be the product of the other two. These medians follow whichever modes still carry the heat, so more scattering can raise them.", "The carriers' speed along a direction is only its part that way, and the figures that name no direction are of the mean.", "Branches are counted from the lowest at each wavevector.", "The phonons' mesh has 5,733 wavevectors, and a listed mode's share of the heat is that of all its equivalent wavevectors together. The modes nearest Γ also stand for the longer waves that the mesh misses, so their shares, and those of the lowest frequencies, depend on the mesh.", "Tunnelling between branches is in the conductivity, and is left out of the shares of the heat and of the medians. Tunnelling isn't calculated again for any figure in grains, with one isotope or without four-phonon scattering.", "The grains' walls are taken to scatter every phonon.", "Wavevectors q are in the reciprocal axes of the conventional cell.", "The remaining notes are on the crystal's structure and ground state.", "The gap in r²SCAN+rVV10 is typically 20 to 30% too narrow, by our tests."], "values": {"conductivity_W_per_m_K": 12, "conductivity_by_axis_W_per_m_K": {"a": 17, "b": 17, "c": 3.5}, "isotopically_pure_conductivity_W_per_m_K": 13, "conductivity_in_100_nm_grains_W_per_m_K": 6.3, "lattice_thermal_diffusivity_mm2_per_s": 7.6, "isochoric_heat_capacity_MJ_per_m3_K": 1.63, "heat_carriers": {"median_free_path_nm": 79, "median_speed_km_per_s": 3.8, "median_lifetime_ps": 22, "percent_of_heat_capacity_that_carries_half_the_heat": 1.4}, "heat_carriers_along_the_best_direction": {"median_speed_km_per_s": 3.1, "median_lifetime_ps": 17, "percent_of_heat_capacity_that_carries_half_the_heat": 0.81}, "heat_carriers_along_the_worst_direction": {"median_speed_km_per_s": 1.8, "median_lifetime_ps": 63, "percent_of_heat_capacity_that_carries_half_the_heat": 0.21}, "frequency_below_which_heat_is_carried_cm-1": {"50%": 52, "90%": 152}, "percent_of_heat_by_frequency_cm-1": {"0 to 20": 9, "20 to 40": 34, "40 to 60": 14, "60 to 80": 9, "80 to 100": 6, "100 to 120": 7, "120 to 140": 7, "140 to 160": 6, "160 to 180": 2, "over 180": 5}, "percent_of_heat_by_branch": {"1": 18, "2": 27, "3": 50, "4": 1, "5": 1, "6": 0, "7 to 9": 2}, "modes_that_carry_the_most_heat": [{"branch": 3, "at": "q = (1/21, 0, 0)", "equivalent_wavevectors": 6, "frequency_cm-1": 30, "speed_km_per_s": 6.0, "lifetime_ps": 160, "percent_of_heat": 6.0}, {"branch": 3, "at": "q = (1/21, 0, 1/13)", "equivalent_wavevectors": 6, "frequency_cm-1": 31, "speed_km_per_s": 5.8, "lifetime_ps": 180, "percent_of_heat": 5.1}, {"branch": 3, "at": "q = (0, 1/21, 1/13)", "equivalent_wavevectors": 6, "frequency_cm-1": 32, "speed_km_per_s": 5.8, "lifetime_ps": 110, "percent_of_heat": 3.2}, {"branch": 2, "at": "q = (1/21, 0, 0)", "equivalent_wavevectors": 6, "frequency_cm-1": 19, "speed_km_per_s": 3.8, "lifetime_ps": 200, "percent_of_heat": 2.9}, {"branch": 2, "at": "q = (0, 1/21, 1/13)", "equivalent_wavevectors": 6, "frequency_cm-1": 19, "speed_km_per_s": 3.5, "lifetime_ps": 230, "percent_of_heat": 2.4}, {"branch": 3, "at": "q = (1/21, 0, 2/13)", "equivalent_wavevectors": 6, "frequency_cm-1": 33, "speed_km_per_s": 4.9, "lifetime_ps": 110, "percent_of_heat": 1.8}, {"branch": 2, "at": "q = (1/21, 0, 1/13)", "equivalent_wavevectors": 6, "frequency_cm-1": 21, "speed_km_per_s": 3.6, "lifetime_ps": 110, "percent_of_heat": 1.2}, {"branch": 3, "at": "q = (1/21, 1/21, 1/13)", "equivalent_wavevectors": 12, "frequency_cm-1": 53, "speed_km_per_s": 5.7, "lifetime_ps": 26, "percent_of_heat": 1.2}], "heat_capacity_weighted_anharmonic_linewidth_percent_of_frequency": 3.8, "cubic_forces_at_classical_thermal_displacements_percent_of_harmonic": 17, "four_phonon_percent_of_heat_carrying_phonons_scattering": 6, "tunnelling_percent_of_conductivity": 1}, "measured": ["Measured: thermal conductivity 2.22 W/(m K)."], "structure": {"cell": {"a": 3.674, "c": 5.86}, "sites": [["Zr", "1a", 0, 0, 0], ["S", "2d", "1/3", "2/3", 0.2462]], "relaxed_in": "r²SCAN+rVV10", "starting_structure": "a calculated one from the Materials Project"}, "ground_state": {"method": "r²SCAN+rVV10", "program": "dft", "energy_above_hull_meV_per_atom": 0, "magnetic_order": "none"}, "notes_on_the_results": {"notes": ["The conductivity would be 8% higher without four-phonon scattering, and 5% lower in the relaxation-time approximation.", "Our own correction for the longest sound waves, which phono3py's mesh samples poorly, gives 9% of the conductivity.", "A separate calculation of its harmonic spectrum, by frozen waves, found no imaginary mode at its own wavevectors."]}, "run_times": {"this_property": ["Drawing of randomly displaced supercells: 1 s on 4 vCPUs (AMD EPYC).", "r²SCAN+rVV10 single point, 46 runs: from 14 s (21 atoms, 20 k-points) to 41 s (27 atoms, 12 k-points) on 16 vCPUs, summing to 16 min.", "r²SCAN+rVV10 single point, 54 runs: from 32 s (18 atoms, 18 k-points) to 84 s (30 atoms, 2×2×2 k-mesh) on 4 vCPUs (Intel Xeon), summing to 48 min.", "r²SCAN DFPT permittivity and Born charges with their ground state (3 atoms, 288 k-points, 288-point k-mesh for the field's response in a reduced basis): 66 s on 4 vCPUs (AMD EPYC).", "phono3py and FourPhonon, phonon Boltzmann transport with three-phonon scattering and randomly sampled four-phonon processes, after a fit of force constants to given forces (3 atoms, 5,733 three-phonon q-points): 7.3 min on 16 vCPUs (AMD EPYC).", "Together these used 9.5 vCPU-hours."]}}